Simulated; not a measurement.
{"formula": "CaCuO2", "space_group": "C2/m", "property": "relaxed structure and formation energy", "method": {"name": "r²SCAN", "program": "dft", "known_error": "On oxides and halides in our tests, it missed measured formation enthalpies by 0.07 eV per atom and volumes by 1% on average. Its competing phases and elements may have used any of our builds. Put on one zero, their energies agreed within 0.13 meV per atom in nine of ten, but about one magnetic run in fifty ended in another state."}, "notes": ["A learned potential took the relaxation's first steps, and DFT finished it. No distortion of lower symmetry was looked for, except any that an order of spins or orbitals brings, so the crystal may be unstable against one.", "The hull is built from a list of measured and predicted phases of these elements, in the same method. Most of those were relaxed by a learned potential and then loosely by DFT, which in a few left the potential's cell as it was.", "In our tests the cohesive energies of 22 transition metals missed by 0.4 eV per atom on average, and a compound carries its elements' errors in proportion.", "The formation energy is relative to fcc Ca, fcc Cu and O₂ molecules.", "Its gap is called direct or indirect in the zone of the magnetic cell, which is twice as large as the crystal's primitive cell and folds its bands.", "r²SCAN can choose the wrong magnetic order, or give one to a crystal that really has none."], "caution": "Some of these results are doubtful; see the notes after them.", "structure": {"cell": {"a": 6.349, "b": 2.988, "c": 6.008, "beta": 121.2}, "sites": [["Ca", "2a", 0, 0, 0], ["Cu", "2c", 0, 0, 0.5], ["O", "4i", 0.4381, 0, 0.2553]], "relaxed_in": "r²SCAN", "before_relaxation": {"source": "a calculated one from the Alexandria database", "space_group": "C2/m", "cell": {"a": 6.451, "b": 3.032, "c": 6.023, "beta": 120.91}, "sites": [["Ca", "2a", 0, 0, 0], ["Cu", "2c", 0, 0, 0.5], ["O", "4i", 0.4344, 0, 0.2527]]}}, "values": {"formation_energy_eV_per_atom": -1.943, "energy_above_hull_meV_per_atom": 69, "cohesive_energy_eV_per_atom": 4.86, "band_gap_eV": 1.4, "gap_is_direct": false, "least_direct_gap_eV": 1.81, "density_g_per_cm3": 4.62, "volume_Å3_per_atom": 12.19, "magnetic_order": "antiferromagnetic", "kind_of_order_is_decided_in_this_method": true, "net_moment_μB_per_formula_unit": 0.0, "dimensions_of_bonding": 3, "is_polar": false, "nearest_neighbours_Å": {"Cu–O": 1.99, "Ca–O": 2.32}, "neighbours": {"Ca": "6 O (4 at 2.32 and 2 at 2.38 Å) [CaO₆ octahedron, angles 80 to 100°]", "Cu": "4 O at 1.99 Å [CuO₄ square, angles 83 to 97°]", "O": "2 Cu at 1.99 Å (97° apart) and 3 Ca (2 at 2.32 and 1 at 2.38 Å)"}, "shortest_distances_of_other_pairs_Å": {"Ca–Ca": 2.99, "Cu–Cu": 2.99, "Ca–Cu": 3.0}, "lowest_mixture_of_other_formulas": [{"formula": "Ca2CuO3", "space_group": "Immm", "share_of_atoms": 0.6, "formation_energy_eV_per_atom": -2.418, "structure_is_from": "the Materials Project"}, {"formula": "CaCu3O4", "space_group": "Pm-3n", "share_of_atoms": 0.4, "formation_energy_eV_per_atom": -1.402, "structure_is_from": "the Materials Project"}], "energy_above_that_mixture_meV_per_atom": 69}, "measured": ["Measured on CaCuO2 (P4/mmm): band gap 1.5 eV."], "notes_on_the_results": {"notes": ["Through its 6 O, Ca shares edges with 6 Ca and 2 Cu, and corners with 8 Cu. Through its 4 O, Cu shares edges with 2 Ca and 2 Cu, and corners with 8 Ca.", "Another structure of this formula, one from the Materials Project in space group P4/mmm, lies 61 meV per atom below the crystal. That structure has a formation energy of −2.004 eV per atom and 11.6 Å³ per atom, and is listed with 4 atoms in its primitive cell. On its own mesh of k-points, that structure's gap is 0.2 eV in r²SCAN (a full calculation may find another magnetic order, and a gap that differs by about 1 eV). The Materials Project or the COD lists a sample in that space group.", "Without a U, the gap in r²SCAN of a compound with moments on an open d shell can be several times too narrow."]}, "run_times": {"relaxation_and_ground_state": ["The learned potential PET-MAD, first guess at the structure, which DFT may not use (4 atoms): 15 s on 4 vCPUs (AMD EPYC).", "r²SCAN single point, 14 runs: from 4 s (4 atoms, 400 k-points, light settings) to 13 s (4 atoms, 960 k-points, spin-polarised) on 4 vCPUs (AMD EPYC), summing to 1.8 min.", "r²SCAN single point, 8 runs (spin-polarised): from 6 s (8 atoms, 405 k-points) to 12 s (16 atoms, 144 k-points, light settings) on 16 vCPUs, summing to 68 s.", "r²SCAN relaxation (4 atoms, 400 k-points, spin-polarised, 7 steps): 8 s on 16 vCPUs (AMD EPYC).", "r²SCAN single point with band energies, 3 runs (8 atoms, 405 k-points, spin-polarised): from 6 s (bands at 51 k-points) to 12 s (bands at 175 k-points) on 16 vCPUs (AMD EPYC), summing to 28 s.", "Together these used 36 vCPU-minutes."]}}